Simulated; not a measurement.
{"formula": "CaSnF6", "space_group": "R-3", "property": "Seebeck coefficient against doping and temperature", "of": {"carriers": "holes"}, "method": {"name": "Boltzmann equation at a constant relaxation time, on HSE06's bands with spin–orbit coupling, as our own script fitted them to its levels and r²SCAN's", "program": "The DFT code and BoltzTraP2 26.3.1", "known_error": "In our only tests with gaps over 1 eV in r²SCAN, on three oxides and TiCoSb, whose gaps reach 2.2 eV, it fell short of all 14 measured coefficients, typically by a third."}, "notes": ["BoltzTraP2 interpolated the bands from 88 k-points that symmetry leaves distinct, and misses further points near the edges by about 1 meV.", "Each mass is that of one parabolic band with as many holes and the same conductivity or Seebeck coefficient.", "The values without an axis are for grains of all orientations side by side.", "While one sign of carrier conducts, the coefficient depends on how the relaxation time changes with energy, and not on its length. The second set of values has scattering in proportion to the density of states, which in doped crystals missed measurements by more, nearly always falling short, and sometimes had the wrong sign.", "Doping only moves the Fermi level in the static crystal's bands, which is crude at 10²¹ per cm³. Phonon drag and polarons are left out, and whether the crystal can be so doped or so heated isn't calculated.", "The remaining notes are on the crystal's structure and ground state.", "The gap of a halide in r²SCAN is typically 25 to 35% too narrow, by our tests."], "caution": "Some of these results are doubtful; see the notes after them.", "structure": {"cell": {"a": 5.678, "c": 14.707}, "sites": [["Ca", "3a", 0, 0, 0], ["Sn", "3b", 0, 0, 0.5], ["F", "18f", 0.0237, 0.4214, 0.2442]], "relaxed_in": "r²SCAN", "starting_structure": "a calculated one from the Materials Project"}, "values": {"net_doping_per_cm3": [1e+18, 1e+19, 1e+20, 1e+21], "seebeck_coefficient_microvolt_per_K": {"300 K": [873, 675, 477, 280], "600 K": [931, 732, 534, 336], "900 K": [950, 752, 554, 355]}, "seebeck_coefficient_with_scattering_by_density_of_states_microvolt_per_K": {"300 K": [815, 617, 420, 234], "600 K": [935, 737, 539, 344], "900 K": [967, 768, 570, 372]}, "seebeck_coefficient_by_axis_microvolt_per_K": {"a": {"300 K": [880, 681, 483, 285], "600 K": [933, 735, 536, 338], "900 K": [952, 754, 555, 356]}, "c": {"300 K": [863, 665, 466, 271], "600 K": [926, 728, 530, 332], "900 K": [947, 749, 550, 351]}}, "conductivity_over_relaxation_time_1e18_per_ohm_m_s": {"300 K": [0.0016, 0.016, 0.16, 1.6], "600 K": [0.0012, 0.012, 0.12, 1.2], "900 K": [0.001, 0.01, 0.1, 1.0]}, "conductivity_over_relaxation_time_by_axis_1e18_per_ohm_m_s": {"a": {"300 K": [0.0015, 0.015, 0.15, 1.5], "600 K": [0.0012, 0.012, 0.12, 1.2], "900 K": [0.001, 0.01, 0.099, 0.99]}, "c": {"300 K": [0.0018, 0.018, 0.18, 1.7], "600 K": [0.0013, 0.013, 0.13, 1.3], "900 K": [0.0011, 0.011, 0.11, 1.1]}}, "fermi_level_below_the_valence_band_top_eV": {"300 K": [-0.2, -0.14, -0.08, -0.02], "600 K": [-0.46, -0.34, -0.22, -0.1], "900 K": [-0.72, -0.55, -0.37, -0.19]}, "conductivity_mass_in_electron_masses": {"300 K": [17, 17, 18, 18], "600 K": [23, 23, 23, 24], "900 K": [28, 28, 28, 28]}, "seebeck_mass_in_electron_masses": {"300 K": [19, 19, 19, 19], "600 K": [15, 15, 15, 15], "900 K": [11, 11, 11, 11]}, "highest_power_factor_over_relaxation_time_1e10_W_per_m_K2_s": {"300 K": 12, "600 K": 14, "900 K": 13}, "doping_at_that_power_factor_per_cm3": {"300 K": 1e+21, "600 K": 1e+21, "900 K": 1e+21}, "seebeck_coefficient_at_that_power_factor_microvolt_per_K": {"300 K": 280, "600 K": 336, "900 K": 355}, "gap_of_these_bands_eV": 8.14}, "ground_state": {"method": "r²SCAN", "program": "dft", "energy_above_hull_meV_per_atom": 0, "magnetic_order": "none"}, "notes_on_the_results": {"notes": ["The holes are so heavy that they may hop rather than move in bands, which the calculation assumes.", "The bands are r²SCAN's, corrected by a fit to HSE06's own levels at 49 k-points. Near the edges the fit misses a point that is left out of it by about 2 meV, on average.", "The bands have a gap of 8.14 eV, against a gap of 6.69 eV in r²SCAN with spin–orbit coupling.", "Within 0.3 eV of their top, the valence bands have maxima at Γ (one valley), at Γ (one valley, 0.02 eV lower) and at the zone-boundary point k = (0.5, 0, 0.5) (one valley, 0.12 eV lower). Here k is in the reciprocal axes of the conventional cell. Valleys with a barrier of under 15 meV between them count as one.", "The highest power factor is sought among the dopings of 10¹⁷ to 10²¹ per cm³ that give the coefficient the carriers' own sign, and leave the Fermi level within 0.5 eV of the gap. At 300, 600 and 900 K it is still rising at one of those limits."]}, "run_times": {"this_property": ["r²SCAN+SOC single point with band energies, 2 runs (8 atoms, 4×4×4 k-mesh): 12 s (bands at 52 k-points) and 13 s (bands at 60 k-points) on 16 vCPUs (AMD EPYC).", "r²SCAN+SOC single point with band energies (8 atoms, 4×4×4 k-mesh, bands at 10 k-points): 15 s on 4 vCPUs (AMD EPYC).", "Gaussian-process model of a hybrid's correction to the bands, 3 runs: 1 to 2 s each on 4 vCPUs (AMD EPYC), summing to 5 s.", "HSE06+SOC single point with band energies, 2 runs (8 atoms, 50 k-points, light settings): 65 s (bands at 17 k-points) and 69 s (bands at 22 k-points) on 16 vCPUs (AMD EPYC).", "BoltzTraP2, band interpolation and Boltzmann transport (8 atoms, 14 bands, 88 irreducible k-points): 7 s on 4 vCPUs (AMD EPYC).", "BoltzTraP2, band interpolation and search for valleys (8 atoms, 14 bands, 88 irreducible k-points): 2 s on 4 vCPUs (AMD EPYC).", "Together these used 44 vCPU-minutes."]}}